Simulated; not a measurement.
{"formula": "SrMg2N2", "space_group": "P-3m1", "property": "point defect", "of": {"defect": "interstitial H"}, "method": {"name": "r²SCAN supercell at one k-point, searched from several starting structures in PBEsol, corrected for its size, and set against HSE06's band edges", "program": "VASP 6.6.1, with our DFT code for the band edges and the permittivity, and pydefect 0.10.1 for the correction", "known_error": "Hydrogen's levels were 0.07 eV from measured ones on average in eight semiconductors; formation energies were 0.5 eV off for Schottky and Frenkel pairs, nearly all in halides, and a like calculation of neutral oxygen vacancies was 0.8 eV off."}, "notes": ["Charges from +1 to −1 were calculated, in a supercell of 60 atoms whose images lie 9.6 Å apart. There, at one mean-value k-point, away from Γ, VASP relaxed ten defect structures with PBEsol, and then, with r²SCAN, the best at each charge that the defect held. A relaxation stops, often at its first step in the second functional, once it is predicted to gain under 4 meV more in the first or 8 meV in the second, and that gain is counted. One that runs out of steps may have up to 50 meV left. The size correction (after Kumagai and Oba) uses a static permittivity of 14.4 to 19.1 by axis.", "Aligned by the mean electrostatic potential, HSE06's valence-band top lies 0.55 eV below r²SCAN's, and its conduction-band bottom 0.06 eV below r²SCAN's, whose gap is 2.41 eV with the supercell's settings. Unless it is said below, a deep level stays put while those edges move, so its depth changes by that edge's shift.", "Only its likeliest places were calculated, so a lower one may have been missed. Only the nearest neighbours are listed, so longer bonds may be left out. HSE06 often makes so wide a gap too narrow, by a few tenths of an eV or, in the widest, by over 2 eV, so levels may lie further from one edge or both than is given, and one just inside the true gap may be missed. The edges' error also passes into the formation energies of charged states, and of those with a shallow or localised carrier.", "The remaining notes are on the crystal's structure and ground state.", "The gap in r²SCAN is typically 20 to 30% too narrow, by our tests."], "caution": "Some of these results are doubtful; see the notes after them.", "values": {"host_band_gap_eV": 2.91, "stable_charges": [1, -1], "further_charges_may_be_stable": true, "transition_levels": [{"charges": "+1/-1", "above_valence_band_eV": 2.25, "below_conduction_band_eV": 0.66}], "formation_energy_with_fermi_level_at_valence_band_top_eV": {"+1": -0.65, "-1": 3.84}, "formation_energy_with_fermi_level_in_mid_gap_eV": 0.8, "growth_for_these_energies": {"favours_the_defect": "most", "chemical_potentials_from_elements_at_0_K_eV": {"H": -0.83}, "in_equilibrium_with": ["N₂ gas at 1000 K and 1 bar", "solid Mg₃N₂ from the Materials Project", "solid Sr₂NH from the Materials Project"]}}, "structure": {"cell": {"a": 3.612, "c": 6.346}, "sites": [["Sr", "1a", 0, 0, 0], ["Mg", "2d", "1/3", "2/3", 0.3694], ["N", "2d", "1/3", "2/3", 0.7195]], "relaxed_in": "r²SCAN", "starting_structure": "a calculated one from the Materials Project"}, "ground_state": {"method": "r²SCAN", "program": "our DFT code", "energy_above_hull_meV_per_atom": 0, "magnetic_order": "none"}, "notes_on_the_results": {"notes": ["The level (+1/−1) is where those two charges cross, but the charge 0 may be stable between them, since the search for a trapped electron found only one that has at most a quarter of its orbital on any one atom, and whose depth this method can't give. Such a carrier can still be a small polaron that one atom shares with its neighbours. By r²SCAN or r²SCAN+rVV10, with the self-interaction taken out, most that we examined had over two thirds of their orbital on seven atoms. The charge of −1 may not be stable at all, since the state at a charge of 0 may lie lower.", "At a charge of +1, it has 1 N at 1.02 Å. At a charge of −1, it has 1 Mg at 1.77 Å and 3 Sr at 2.11 Å.", "From H₂ gas at 1000 K and 1 bar, whatever else that would form, H⁺ costs −0.77 eV with the Fermi level at the valence-band top.", "These further numbers aren't settled. A state at a charge of 0 isn't counted, since a carrier might trap itself more deeply. If it is counted, then by r²SCAN's own states, at +1, 0 and −1, the metastable (+1/0) lies 0.06 eV below the conduction-band bottom. At a charge of 0 the search for a trapped electron found one that is bound by 0.35 eV, but only 16% of it lies on its leading atom. The distortion that traps the electron costs 0.62 eV, so that its light would peak at 1.94 eV.", "H₂ and N₂ are taken as no richer than at 1000 K and 1 bar, and all else is at 0 K. With the Fermi level less than 0.65 eV above the valence-band top its energy is below zero, so it would form until it had pushed the Fermi level back."]}, "run_times": {"this_property": ["Our DFT code, r²SCAN single point (5 atoms, 196 k-points): 7 s on 4 vCPUs (Intel Xeon).", "Our DFT code, HSE06 single point with band energies (5 atoms, 196 k-points, bands at 3 k-points): 18 s on 16 vCPUs (AMD EPYC).", "Our DFT code, r²SCAN single point with band energies (5 atoms, 288 k-points, bands at 4 k-points): 7 s on 4 vCPUs (Intel Xeon).", "Our DFT code, r²SCAN DFPT Γ-point phonons, permittivity and Born charges with their ground state (5 atoms, 243 k-points, further k-points of its own for the field's response): 26 s on 4 vCPUs (AMD EPYC).", "pydefect, finite-size charge corrections, 17 runs: 2 to 5 s each on 4 vCPUs (AMD EPYC), summing to 55 s.", "Its runs, timed or not, include those on the perfect crystal, and any on an element, but not those behind its hull of competing phases."]}}